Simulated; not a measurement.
{"material": "amorphous Ta₅₅La₁₈Nb₁₆Hf₁₁ oxide", "nominal_atomic_percent": {"Hf": 3.37, "La": 5.51, "Nb": 4.9, "O": 69.37, "Ta": 16.85}, "how_its_cells_were_made": "The learned potential PET-MAD-S 1.6 cooled 6 melts of about 101 atoms (starting temperature 3900 to 4500 K) at 87 to 99 K/ps, with its pressure corrected to DFT's, to 45% of their starting temperature, and then to 300 K in a few ps. VASP, in r²SCAN+rVV10 without spin, then relaxed each glass's atoms and volume at 0 K. Springs kept the hot anions from pairing. So fast a quench leaves more disorder than a real glass has, and the composition may really crystallise or unmix.", "cell": "Number 3 of 6. One cell's values scatter about the glass's.", "atoms_in_the_cell": {"Hf": 3, "La": 6, "Nb": 5, "O": 70, "Ta": 17}, "structure": {"method": "A learned potential's quench, last relaxed in r²SCAN+rVV10 by our DFT code.", "cubic_cell_side_angstrom": 11.048, "positions_angstrom": {"Hf": [[4.88, 1.41, 5.95], [6.16, 2.84, 2.58], [7.17, 6.77, 6.17]], "La": [[0.26, 4.95, 10.59], [1.58, 10.78, 3.25], [2.04, 0.75, 9.11], [8.64, 9.86, 3.78], [1.57, 7.41, 5.39], [4.12, 5.3, 10.25]], "Nb": [[5.12, 1.94, 9.24], [2.8, 2.96, 1.61], [4.84, 8.92, 4.65], [4.56, 5.0, 5.2], [8.4, 8.36, 0.28]], "O": [[5.26, 7.02, 4.1], [3.96, 3.35, 5.86], [10.88, 6.1, 4.27], [9.24, 8.24, 2.17], [0.83, 9.52, 8.95], [6.86, 9.34, 10.75], [5.44, 5.86, 6.62], [1.68, 9.33, 1.0], [3.02, 5.78, 4.88], [1.34, 9.87, 5.94], [9.05, 4.87, 10.87], [4.13, 1.0, 7.87], [1.8, 7.08, 2.62], [7.58, 6.25, 4.13], [2.42, 7.24, 10.87], [4.48, 6.59, 1.52], [1.17, 4.34, 5.88], [7.71, 2.32, 1.29], [9.15, 6.22, 6.1], [8.81, 2.33, 7.11], [2.13, 4.84, 8.71], [2.14, 1.29, 1.31], [8.72, 1.2, 3.68], [6.74, 4.69, 1.5], [0.13, 8.72, 3.78], [9.83, 0.91, 10.64], [7.99, 10.72, 1.44], [8.62, 7.28, 9.89], [7.76, 5.62, 8.08], [3.74, 8.33, 5.93], [0.58, 1.49, 4.5], [6.81, 8.71, 5.54], [5.62, 0.57, 10.41], [0.02, 7.02, 9.37], [5.97, 9.79, 8.08], [4.91, 7.4, 9.5], [8.0, 3.67, 3.49], [5.44, 0.93, 2.22], [6.21, 2.23, 4.57], [5.33, 4.56, 3.5], [7.42, 0.46, 5.94], [7.51, 4.13, 5.96], [9.52, 5.48, 2.48], [5.83, 3.85, 9.28], [0.11, 2.72, 9.11], [9.43, 9.92, 6.08], [3.16, 1.19, 4.82], [10.84, 7.85, 7.09], [6.14, 2.32, 7.43], [4.55, 9.31, 0.7], [3.52, 2.52, 9.93], [3.45, 9.07, 3.21], [8.27, 2.84, 9.41], [8.47, 10.93, 8.47], [10.19, 2.91, 1.48], [9.83, 3.41, 5.05], [6.24, 9.43, 2.91], [10.94, 0.54, 7.82], [4.6, 3.23, 1.3], [10.5, 11.01, 2.3], [2.41, 3.4, 3.37], [8.17, 8.1, 7.53], [10.38, 4.97, 8.07], [1.77, 2.23, 7.1], [2.21, 4.37, 0.57], [11.04, 6.97, 0.78], [7.16, 7.23, 1.36], [3.38, 9.9, 9.41], [5.06, 10.66, 5.19], [10.09, 9.21, 10.92]], "Ta": [[8.15, 2.26, 5.13], [9.39, 1.12, 1.42], [0.95, 3.89, 7.68], [6.14, 6.25, 2.56], [6.03, 10.46, 1.38], [9.55, 6.73, 8.14], [5.04, 9.2, 9.68], [8.65, 4.12, 1.41], [11.03, 9.79, 7.1], [9.2, 5.07, 4.52], [3.07, 7.98, 1.53], [7.41, 3.74, 7.95], [7.56, 9.99, 7.09], [9.54, 1.5, 8.82], [1.88, 2.58, 5.1], [0.74, 8.44, 10.53], [10.82, 7.21, 2.66]]}}, "density": {"method": "The volume that VASP's r²SCAN+rVV10 gave after the learned potential's quench.", "known_error": "It was 4% from the measured density (root mean square) in 45 oxide glasses and dense films.", "g_per_cm3": 7.42}, "thermal_conductivity": {"method": "Calculated by the harmonic theory of Allen and Feldman, in r²SCAN+rVV10 without spin, by our plane-wave PAW DFT code. That relaxed the cell's atoms again at its volume, to 0.003 eV/Å, and found its force constants by perturbation theory, at 500 eV and Γ. They were interpolated to 4×4×4 wavevectors, with the long-ranged forces of the Born charges. A mode's diffusivity sums its couplings to the others by the heat flux, and we gave that sum's delta function a Gaussian's standard deviation of 1.1 meV, which is four spacings of the lower half of the modes. The modes have Bose–Einstein statistics, and the structure is frozen at every temperature. Anharmonicity, the long free paths of sound waves, any electrons' heat and a film's interfaces are left out.", "known_error": "It usually reads low, and it failed its check on films. For about 55 bulk oxide glasses at room temperature, it gave a median 0.8 of the measured value, and 0.65 to 1.1 for eight in ten. About a quarter of those were measured as diffusivities, which we multiplied by our own heat capacities. For 19 oxide and nitride films the median was 0.8 too, but that range was 0.5 to 1.6, and it predicted the changes between one laboratory's films no better than assuming none. In–Zn and In–Ga–Zn oxides read 0.45 to 0.75, and no oxide of Hf or Zr could be checked. Other temperatures are nearly unchecked, and the cold values can be much lower still, as Si₃N₄'s was at 100 K.", "cautions": ["Some of these results are doubtful; see the notes after them."], "at_300_k_w_per_m_k": 0.727, "along_x_y_and_z_at_300_k_w_per_m_k": [0.714, 0.729, 0.739], "by_temperature_w_per_m_k": {"100 K": 0.382, "150 K": 0.513, "200 K": 0.608, "250 K": 0.677, "300 K": 0.727, "400 K": 0.792, "500 K": 0.829, "600 K": 0.851}, "notes_on_the_results": {"cautions": ["In this cell, some interpolated modes away from Γ are imaginary, and are left out."]}}, "dielectric_response": {"method": "Perturbation theory in r²SCAN+rVV10 by our DFT code, on a shifted 2×2×2 mesh, with the ions' part from the harmonic modes at Γ. One soft mode can dominate that part in a cell.", "known_error": "These weren't themselves checked against measurements. In 356 oxide cells both constants were a median 2% above those of a method in VASP, whose static constant erred by about 25% against measured oxides. That one was 1.6 to 1.8 times too high for five of nine films with much La or Zr, and only 0.4 to 0.6 of the four highest measured constants, those of Nb₂O₅, SrTa₂O₆, LaLuO₃ and a bismuth borate.", "electronic_dielectric_constant": 4.49, "static_dielectric_constant": 22.3, "mean_born_charges_e": {"Hf": 5.19, "La": 4.57, "Nb": 5.38, "O": -2.47, "Ta": 6.06}}, "run_times": ["r²SCAN+rVV10 relaxation, perturbation theory with a field and Allen–Feldman sums in our DFT code (101 atoms): 743 s on 16 vCPUs (AMD EPYC)."]}